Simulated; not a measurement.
{"material": "amorphous Sr₀.₆Ta₀.₄O₁.₆ on monolayer MoS₂", "family": "amorphous insulators on monolayer channels", "design": {"channel": "MoS2", "host": "Sr", "guest": "Ta", "share": 0.4, "nitrogen": 0}, "what": "one periodic stack of amorphous Sr₀.₆Ta₀.₄O₁.₆ and monolayer MoS₂, with two interfaces", "formula": "Mo12Sr24Ta16H8O68S24", "method": "A stack is periodic, with one perfect trigonal prismatic sheet of 12 formula units between the two faces of a film of the insulator. The film was melted and quenched alone by the learned potential PET-MAD, with every mass set to 25 u, and four hydrogens on each face, which extra anions balance (two H₂O in an oxide). Restraints kept it within 21 Å, the anions apart, and each hydrogen on an anion near its face. That potential, with D3's dispersion, laid the sheet on the film and set the stack's height. Then r²SCAN+rVV10 relaxed its atoms for up to about eight steps at Γ, and r²SCAN at one other k-point lined up the sheet and the film's middle by the potentials at their atoms. The insulator's edges are medians over 6 cells of the glass alone, which PET-MAD quenched and r²SCAN relaxed. They are from PBE0 with 1/ε∞ of exact exchange, in one snapshot of PET-MAD's zero-point and 300 K vibrations. The sheet is cut from the 2H crystal, as r²SCAN+rVV10 relaxes that. Its edges are the free sheet's in HSE06, each moved as spin–orbit coupling moves r²SCAN's. The code is our DFT code, but for the crystal, the spin–orbit shifts and the glass's ε∞, which are VASP's.", "check_against_measurements": {"summary": "This method failed its check, against 20 barriers for holes by photoemission on MoS₂ and WS₂ of one or more layers. A change of insulator was 1.31 eV off (root mean square), where 0.5 was allowed and predicting no change gives 1.28. The values were 1.0 eV off, and the worst, one each of TiO₂ and ZnO, 2.5 eV. Three changes of channel on silica were 0.95 eV off, against 0.57. Six conduction edges by internal photoemission were from 0.4 eV too low to 1.4 eV too high. These figures are from before hydrogen was tethered to the anions in the melt. The channel's gap, which the barrier for electrons subtracts, is unchecked, as are the density, the permittivity and the bonds.", "properties": {}}, "caveats": ["The barriers rest on the dipoles of the film's faces, which the potential and the assumed amount of hydrogen set, and the standard errors leave that out. The potential feels no long-range field, and nothing keeps a film unpolarised. So a stack's barriers are for the film's middle, between faces whose own can differ by 2 eV. An insulator that is grown on a sheet may meet it quite differently, and its screening of the sheet's gap isn't included.", "A stack has a gap if r²SCAN gives it over 0.3 eV at its one k-point. The others are averaged in, and the mean is unsound if they are the majority.", "By our own rule, a cell is partly crystallised if its cations' strongest Bragg peak is over half a perfect crystal's. Glassy ones have 0.15 to 0.4 of it, and some lie between.", "The hybrid's gaps of these glasses can miss those of real films by about 2 eV either way. Silica's is 9.9 eV against a measured 8.9 (Afanas'ev and Stesmans, 2000).", "The quick quench leaves defects in some films, such as molecules of water, or silicon with under four anions."], "this_stack": {"electron_barrier_ev": 3.814, "hole_barrier_ev": 0.259, "r2scan_gap_at_one_k_point_ev": 1.062}, "mean_of_all_stacks": {"electron_barrier_ev": 3.399, "hole_barrier_ev": 0.674, "percent_with_a_gap": 100.0}, "partly_crystallised": false, "strongest_bragg_peak_of_the_cations": 0.33, "closest_pair_across_without_hydrogen": {"atoms": "S–O", "angstrom": 3.1}, "hydrogens_on_no_anion": 0, "oxygens_with_two_or_more_hydrogens": 1, "quench_ps": 15.3, "structure_from_learned_potential": {"lattice_angstrom": [[11.0, 0.0, 0.0], [-5.5, 9.526, 0.0], [0.0, 0.0, 25.304]], "sites_fractional": [["Mo", 0.1646, 0.659, 0.0645], ["S", 0.8302, 0.3265, 0.0028], ["S", 0.8289, 0.3248, 0.1257], ["Mo", 0.3328, 0.9929, 0.0623], ["S", 0.9967, 0.6577, 0.0038], ["S", 0.997, 0.6604, 0.1258], ["Mo", 0.1631, 0.1611, 0.0627], ["S", 0.8284, 0.8259, 0.0026], ["S", 0.83, 0.8268, 0.1257], ["Mo", 0.3304, 0.4928, 0.0638], ["S", 0.9945, 0.1596, 0.0024], ["S", 0.9969, 0.1593, 0.1255], ["Mo", 0.4976, 0.8258, 0.0639], ["S", 0.1627, 0.4917, 0.0029], ["S", 0.1635, 0.4924, 0.1257], ["Mo", 0.4957, 0.3247, 0.0636], ["S", 0.1625, 0.9923, 0.0018], ["S", 0.1661, 0.9938, 0.1217], ["Mo", 0.6623, 0.6594, 0.0644], ["S", 0.3307, 0.3272, 0.0018], ["S", 0.3298, 0.3253, 0.1244], ["Mo", 0.8292, 0.9924, 0.0642], ["S", 0.4971, 0.6593, 0.0027], ["S", 0.4961, 0.6594, 0.1256], ["Mo", 0.663, 0.1587, 0.0637], ["S", 0.331, 0.8242, 0.0022], ["S", 0.3314, 0.8276, 0.1251], ["Mo", 0.8286, 0.4913, 0.0647], ["S", 0.4987, 0.1603, 0.0015], ["S", 0.496, 0.1582, 0.1247], ["Mo", 0.9946, 0.8251, 0.0637], ["S", 0.662, 0.4923, 0.0037], ["S", 0.661, 0.4913, 0.1254], ["Mo", 0.9961, 0.3257, 0.0643], ["S", 0.6637, 0.9924, 0.0025], ["S", 0.6631, 0.9929, 0.1255], ["O", 0.5987, 0.6707, 0.3517], ["Sr", 0.2368, 0.4312, 0.5018], ["O", 0.5868, 0.3618, 0.4383], ["O", 0.3959, 0.4537, 0.6759], ["Sr", 0.0521, 0.2931, 0.7332], ["O", 0.3065, 0.993, 0.8799], ["O", 0.2535, 0.8027, 0.6301], ["O", 0.5027, 0.5699, 0.579], ["Ta", 0.9223, 0.8697, 0.7703], ["Sr", 0.9952, 0.1293, 0.2698], ["Sr", 0.6427, 0.533, 0.8135], ["O", 0.7345, 0.5713, 0.6055], ["O", 0.105, 0.0864, 0.345], ["Sr", 0.167, 0.0592, 0.5323], ["Ta", 0.5966, 0.5479, 0.657], ["O", 0.7738, 0.2115, 0.4851], ["Ta", 0.967, 0.2668, 0.5943], ["Sr", 0.716, 0.5114, 0.3575], ["O", 0.7194, 0.538, 0.2525], ["O", 0.3615, 0.4623, 0.4207], ["Ta", 0.1158, 0.9534, 0.3862], ["Sr", 0.329, 0.6089, 0.6279], ["Ta", 0.6681, 0.1632, 0.8042], ["Ta", 0.3262, 0.8242, 0.3558], ["O", 0.9549, 0.5418, 0.6865], ["O", 0.833, 0.5027, 0.5174], ["O", 0.6149, 0.2641, 0.2587], ["O", 0.9305, 0.6557, 0.7996], ["Ta", 0.9083, 0.403, 0.4852], ["O", 0.242, 0.2329, 0.738], ["O", 0.3401, 0.2776, 0.495], ["O", 0.3307, 0.6912, 0.5086], ["Sr", 0.9177, 0.7192, 0.4684], ["O", 0.4892, 0.0451, 0.337], ["Sr", 0.9795, 0.6216, 0.5948], ["Sr", 0.9641, 0.9515, 0.645], ["O", 0.734, 0.7767, 0.7859], ["O", 0.987, 0.8049, 0.7123], ["O", 0.6493, 0.8627, 0.5343], ["Sr", 0.5397, 0.7221, 0.4459], ["O", 0.0955, 0.5332, 0.7769], ["O", 0.0404, 0.3835, 0.435], ["Ta", 0.0053, 0.4629, 0.3613], ["O", 0.1924, 0.824, 0.4213], ["O", 0.2014, 0.6237, 0.358], ["O", 0.8977, 0.8334, 0.5615], ["O", 0.1121, 0.9983, 0.2387], ["O", 0.044, 0.4546, 0.5411], ["O", 0.2293, 0.8255, 0.7486], ["O", 0.0437, 0.9807, 0.4499], ["O", 0.4326, 0.5501, 0.8339], ["O", 0.948, 0.7862, 0.3701], ["Sr", 0.3049, 0.0858, 0.7946], ["O", 0.6782, 0.6457, 0.495], ["O", 0.3535, 0.084, 0.6973], ["O", 0.7257, 0.95, 0.3858], ["O", 0.3208, 0.1105, 0.4068], ["O", 0.6747, 0.7536, 0.6476], ["O", 0.1333, 0.7998, 0.5247], ["O", 0.669, 0.5192, 0.7174], ["O", 0.807, 0.8594, 0.2824], ["O", 0.725, 0.0486, 0.278], ["O", 0.4174, 0.7705, 0.7058], ["O", 0.8622, 0.0977, 0.6314], ["O", 0.0521, 0.9547, 0.8242], ["O", 0.9286, 0.02, 0.7343], ["Ta", 0.0429, 0.6564, 0.7438], ["O", 0.2566, 0.3201, 0.2539], ["O", 0.5158, 0.3301, 0.6367], ["Sr", 0.3347, 0.4945, 0.3259], ["Sr", 0.6303, 0.0521, 0.5704], ["Ta", 0.66, 0.1637, 0.3045], ["O", 0.5482, 0.0278, 0.6603], ["Sr", 0.065, 0.8129, 0.8912], ["Sr", 0.5675, 0.1242, 0.4301], ["Ta", 0.3311, 0.242, 0.674], ["O", 0.8169, 0.5806, 0.8916], ["O", 0.4254, 0.007, 0.5123], ["Sr", 0.9336, 0.1254, 0.4342], ["Sr", 0.3567, 0.716, 0.8059], ["O", 0.0289, 0.2012, 0.5355], ["Ta", 0.4039, 0.3102, 0.4202], ["O", 0.1952, 0.1528, 0.6236], ["O", 0.9361, 0.5361, 0.3122], ["O", 0.4506, 0.3532, 0.3459], ["O", 0.2161, 0.8923, 0.323], ["O", 0.4314, 0.8639, 0.4203], ["Sr", 0.3388, 0.1549, 0.2863], ["Ta", 0.3636, 0.9041, 0.6853], ["O", 0.8105, 0.296, 0.596], ["Sr", 0.6767, 0.9341, 0.7133], ["Sr", 0.9689, 0.7615, 0.2737], ["Sr", 0.7124, 0.3221, 0.6811], ["Sr", 0.9494, 0.4692, 0.8625], ["Sr", 0.5807, 0.401, 0.5378], ["O", 0.909, 0.5099, 0.4209], ["Ta", 0.6958, 0.7344, 0.5608], ["O", 0.7932, 0.2092, 0.7475], ["O", 0.1798, 0.6623, 0.8828], ["O", 0.7706, 0.2774, 0.3596], ["O", 0.0398, 0.3345, 0.3273], ["Ta", 0.2915, 0.8295, 0.4877], ["Ta", 0.6647, 0.8497, 0.3234], ["O", 0.4558, 0.7934, 0.3131], ["O", 0.7773, 0.2242, 0.8636], ["O", 0.1061, 0.3828, 0.6417], ["O", 0.544, 0.972, 0.7954], ["O", 0.5758, 0.2647, 0.7944], ["H", 0.12, 0.005, 0.2008], ["H", 0.2733, 0.3435, 0.217], ["H", 0.687, 0.4352, 0.249], ["H", 0.6565, 0.5532, 0.2307], ["H", 0.2334, 0.6869, 0.9151], ["H", 0.3709, 0.489, 0.8608], ["H", 0.3858, 0.0106, 0.9012], ["H", 0.769, 0.5515, 0.9249]]}, "structure_after_r2scan": {"lattice_angstrom": [[11.0, 0.0, 0.0], [-5.5, 9.526, 0.0], [0.0, 0.0, 25.304]], "sites_fractional": [["Mo", 0.1699, 0.5933, 0.0664], ["S", 0.8356, 0.2596, 0.0046], ["S", 0.8358, 0.259, 0.1286], ["Mo", 0.3375, 0.9259, 0.0658], ["S", 0.0017, 0.5916, 0.0051], ["S", 0.0028, 0.5927, 0.1285], ["Mo", 0.169, 0.0929, 0.0666], ["S", 0.8354, 0.7594, 0.005], ["S", 0.8366, 0.7598, 0.1287], ["Mo", 0.3364, 0.4258, 0.0668], ["S", 0.0023, 0.0929, 0.0047], ["S", 0.0016, 0.0941, 0.1279], ["Mo", 0.5034, 0.7591, 0.0667], ["S", 0.1703, 0.4266, 0.0047], ["S", 0.169, 0.4266, 0.128], ["Mo", 0.5022, 0.258, 0.0667], ["S", 0.1696, 0.9265, 0.0049], ["S", 0.171, 0.9245, 0.1271], ["Mo", 0.6695, 0.5921, 0.0669], ["S", 0.3359, 0.2592, 0.0049], ["S", 0.3361, 0.2585, 0.1285], ["Mo", 0.8358, 0.9263, 0.0667], ["S", 0.5032, 0.592, 0.0051], ["S", 0.503, 0.5924, 0.1289], ["Mo", 0.6695, 0.0926, 0.0665], ["S", 0.3376, 0.7591, 0.0045], ["S", 0.3367, 0.7598, 0.1281], ["Mo", 0.8355, 0.4254, 0.0669], ["S", 0.504, 0.0931, 0.0043], ["S", 0.5025, 0.0914, 0.1283], ["Mo", 0.0022, 0.7588, 0.0666], ["S", 0.6683, 0.4246, 0.0055], ["S", 0.6686, 0.4247, 0.1285], ["Mo", 0.0023, 0.2602, 0.0662], ["S", 0.6696, 0.9259, 0.0048], ["S", 0.6693, 0.9261, 0.1286], ["O", 0.6009, 0.7028, 0.3498], ["Sr", 0.2432, 0.4595, 0.503], ["O", 0.5875, 0.3846, 0.4366], ["O", 0.4001, 0.469, 0.6767], ["Sr", 0.0483, 0.3095, 0.7279], ["O", 0.295, 0.9503, 0.8712], ["O", 0.2639, 0.8307, 0.631], ["O", 0.5055, 0.585, 0.5786], ["Ta", 0.9158, 0.8805, 0.7746], ["Sr", 0.9917, 0.1584, 0.2655], ["Sr", 0.6244, 0.5408, 0.8132], ["O", 0.7379, 0.5928, 0.6044], ["O", 0.0895, 0.1032, 0.3409], ["Sr", 0.1575, 0.0816, 0.5318], ["Ta", 0.6005, 0.5622, 0.6574], ["O", 0.7797, 0.2365, 0.48], ["Ta", 0.9764, 0.3031, 0.5966], ["Sr", 0.7167, 0.5393, 0.3567], ["O", 0.7141, 0.5652, 0.2505], ["O", 0.3687, 0.493, 0.4209], ["Ta", 0.1101, 0.9763, 0.3837], ["Sr", 0.346, 0.6397, 0.6305], ["Ta", 0.6472, 0.1804, 0.8122], ["Ta", 0.3252, 0.8533, 0.3515], ["O", 0.9522, 0.5652, 0.6835], ["O", 0.8378, 0.5278, 0.5147], ["O", 0.6048, 0.2879, 0.2517], ["O", 0.9284, 0.6718, 0.7985], ["Ta", 0.9135, 0.4269, 0.483], ["O", 0.2349, 0.2439, 0.7366], ["O", 0.3386, 0.2983, 0.4925], ["O", 0.3353, 0.7202, 0.5039], ["Sr", 0.919, 0.7448, 0.4674], ["O", 0.484, 0.0695, 0.3316], ["Sr", 0.9867, 0.6512, 0.5925], ["Sr", 0.9636, 0.9814, 0.6487], ["O", 0.7262, 0.7855, 0.7879], ["O", 0.9862, 0.83, 0.7137], ["O", 0.6481, 0.8826, 0.541], ["Sr", 0.5487, 0.7563, 0.4456], ["O", 0.0998, 0.5603, 0.7721], ["O", 0.0516, 0.42, 0.4341], ["Ta", 0.0052, 0.4941, 0.3584], ["O", 0.1957, 0.8558, 0.4169], ["O", 0.2006, 0.6512, 0.3532], ["O", 0.9002, 0.8558, 0.5653], ["O", 0.1124, 0.0292, 0.2325], ["O", 0.0453, 0.4778, 0.5403], ["O", 0.2268, 0.8499, 0.7478], ["O", 0.0395, 0.0085, 0.4464], ["O", 0.4257, 0.5767, 0.8377], ["O", 0.9429, 0.8069, 0.3685], ["Sr", 0.2872, 0.0888, 0.7949], ["O", 0.6826, 0.6738, 0.4948], ["O", 0.3712, 0.1116, 0.7012], ["O", 0.7261, 0.9856, 0.3792], ["O", 0.3143, 0.1401, 0.4001], ["O", 0.6699, 0.7671, 0.6505], ["O", 0.1383, 0.8288, 0.521], ["O", 0.6692, 0.5282, 0.718], ["O", 0.8002, 0.886, 0.2756], ["O", 0.7213, 0.0791, 0.2716], ["O", 0.4154, 0.7891, 0.7101], ["O", 0.8949, 0.1586, 0.6481], ["O", 0.0398, 0.9591, 0.831], ["O", 0.9228, 0.0352, 0.7421], ["Ta", 0.0407, 0.6795, 0.7404], ["O", 0.2534, 0.3506, 0.2524], ["O", 0.5205, 0.3479, 0.6357], ["Sr", 0.3399, 0.5259, 0.3264], ["Sr", 0.6269, 0.0757, 0.5689], ["Ta", 0.6533, 0.1911, 0.2982], ["O", 0.5588, 0.0455, 0.6623], ["Sr", 0.0472, 0.7938, 0.8893], ["Sr", 0.5747, 0.1514, 0.4253], ["Ta", 0.3361, 0.2588, 0.675], ["O", 0.8048, 0.5695, 0.8903], ["O", 0.4331, 0.0349, 0.5076], ["Sr", 0.9515, 0.1692, 0.4139], ["Sr", 0.3423, 0.7416, 0.8109], ["O", 0.0345, 0.2244, 0.543], ["Ta", 0.4054, 0.3375, 0.4192], ["O", 0.2019, 0.1643, 0.6247], ["O", 0.938, 0.5635, 0.3072], ["O", 0.4537, 0.385, 0.3442], ["O", 0.2099, 0.9169, 0.3194], ["O", 0.4319, 0.8896, 0.4155], ["Sr", 0.3338, 0.1823, 0.2881], ["Ta", 0.3713, 0.9273, 0.6874], ["O", 0.8081, 0.3135, 0.5937], ["Sr", 0.6702, 0.9402, 0.7202], ["Sr", 0.9663, 0.7933, 0.2718], ["Sr", 0.715, 0.3339, 0.6808], ["Sr", 0.9307, 0.4598, 0.8478], ["Sr", 0.5842, 0.4204, 0.5367], ["O", 0.91, 0.5341, 0.4173], ["Ta", 0.6976, 0.7523, 0.5626], ["O", 0.7981, 0.2673, 0.7643], ["O", 0.1476, 0.6316, 0.8867], ["O", 0.7613, 0.305, 0.3535], ["O", 0.0298, 0.3502, 0.3304], ["Ta", 0.2964, 0.8585, 0.4835], ["Ta", 0.6606, 0.8773, 0.3187], ["O", 0.4544, 0.8194, 0.308], ["O", 0.7373, 0.2261, 0.8758], ["O", 0.1195, 0.4308, 0.6404], ["O", 0.5411, 0.9913, 0.7936], ["O", 0.5434, 0.2714, 0.8062], ["H", 0.144, 0.0506, 0.1966], ["H", 0.2779, 0.3798, 0.2163], ["H", 0.6774, 0.4614, 0.2467], ["H", 0.6403, 0.5807, 0.2379], ["H", 0.1984, 0.6323, 0.9178], ["H", 0.3513, 0.5004, 0.8573], ["H", 0.3794, 0.9844, 0.8919], ["H", 0.7495, 0.5151, 0.9199]]}, "definitions": "The barrier for holes is the channel's valence edge less the insulator's, and that for electrons is the insulator's conduction edge less the channel's. By our own rule, the glass's valence edge passes over one filled level for every 20 anions, which in oxides usually puts it 0.2 to 0.7 eV under the highest, and with nitrogen can put it further. Its conduction edge passes over up to as many empty levels that are spread over fewer than ten atoms.", "run_times": ["r²SCAN and HSE06 on the channel in our DFT code, 2 runs (3 to 12 atoms): 8 to 30 s each on 16 vCPUs (AMD EPYC, Intel Xeon).", "melt, quench and vibrations of the glass with PET-MAD, 6 runs (104 atoms): 2,223 to 2,954 s each on 4 vCPUs (AMD EPYC).", "r²SCAN relaxation of the glass in our DFT code, 6 runs (104 atoms): 167 to 684 s each on 16 vCPUs (AMD EPYC).", "levels of the glass in our DFT code, once with HSE06 and twice with dielectric-dependent PBE0, 6 runs (104 atoms): 292 to 450 s each on 16 vCPUs (AMD EPYC).", "melt and quench of the film with PET-MAD, 16 runs (116 atoms): 788 to 2,060 s each on 4 vCPUs (AMD EPYC, Intel Xeon).", "relaxation of the sheet on the film with PET-MAD and D3, 16 runs (152 atoms): 304 to 1,054 s each on 4 vCPUs (AMD EPYC, Intel Xeon).", "r²SCAN+rVV10 relaxation of the stack in our DFT code, 16 runs (152 atoms): 74 to 151 s each on 16 vCPUs (AMD EPYC, Intel Xeon)."]}